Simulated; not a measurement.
{"formula": "YSc3Rh2", "space_group": "Pmc2_1", "property": "orbital make-up of the electronic states", "method": {"name": "r²SCAN, with Löwdin's projections of the states", "program": "our DFT code", "known_error": "In our tests on 61 crystals, our DFT code and VASP agreed within 0.05 eV on a centre and 1 point on a share nine times in ten, but another choice of orbitals often changes a share by 10 to 60% of itself, and typically moves a centre by 0.1 eV, or by 0.3 for an early metal's d and 0.7 for a metal's p."}, "notes": ["Our DFT code projects the states on free atoms' orbitals, made orthogonal by Löwdin's method, and our own script averages over energy, so counts and shares are approximate.", "A shell's centre is the mean energy of the middle 80% of its filled states, over all its element's atoms, and its marks are the means around their 10% and 90% points. Its count includes its share of the bonds, so a formally empty shell has one too.", "Energies are from the Fermi level, and states are counted down to −12 eV, or −17 for Y 4d and Sc 3d. A shell may have gaps between its marks, so its centre is a mean and needn't be a level. Weight in a distant band can pull a mark far out, and the centre too.", "Densities of states are of both spins, and are converged to about 5%, except beside narrow peaks and in dips. Those at the Fermi level are averaged over about 0.1 eV, so beside a steep edge they take in its tail.", "The rest of the states lies in shells that aren't named, such as most elements' outer s, or in no orbital, as between the atoms. Most metals' empty p shells aren't projected on, so their neighbours' counts and shares take in part of that weight.", "The d shells of Y and Sc are wide enough to take in part of the neighbours' states, so their weight in the filled states and at the Fermi level can be too high."], "structure": {"cell": {"a": 4.16, "b": 8.687, "c": 6.973}, "sites": [["Y", "2a", 0, 0.0773, 0], ["Sc", "2a", 0, 0.3333, 0.3614], ["Sc", "2b", 0.5, 0.1936, 0.6486], ["Sc", "2b", 0.5, 0.4182, 0.0187], ["Rh", "2a", 0, 0.3534, 0.7608], ["Rh", "2b", 0.5, 0.1582, 0.2666]], "relaxed_in": "r²SCAN", "starting_structure": "a calculated one from the Alexandria database"}, "values": {"filled_shells": {"Y 4d": {"electrons_per_atom": 2.1, "centre_eV": -2.02, "lower_mark_eV": -3.5, "upper_mark_eV": -0.2}, "Sc 3d": {"electrons_per_atom": 1.8, "centre_eV": -1.9, "lower_mark_eV": -3.4, "upper_mark_eV": -0.2}, "Rh 4d": {"electrons_per_atom": 8.5, "centre_eV": -2.77, "lower_mark_eV": -3.4, "upper_mark_eV": -2.1}}, "states_at_the_fermi_level_per_eV_per_atom": 0.93, "mean_states_per_eV_per_atom_in_ranges_from_the_fermi_level": {"−1.5 to 0 eV": 0.59, "−0.3 to 0 eV": 0.87, "0 to 0.3 eV": 0.99, "0 to 1.5 eV": 1.14}, "shares_at_the_fermi_level_percent": {"Sc 3d": 55, "Y 4d": 17, "Rh 4d": 7, "the rest": 21}, "states_at_the_fermi_level_per_eV_per_atom_of_its_element": {"Y 4d": 0.96, "Sc 3d": 1.02, "Rh 4d": 0.18}}, "ground_state": {"method": "r²SCAN", "program": "our DFT code", "energy_above_hull_meV_per_atom": 25, "magnetic_order": "none"}, "notes_on_the_results": {"notes": ["Within 1.5 eV of the Fermi level the density of states, per eV and atom and averaged over about 0.1 eV, is highest (1.63) at +1.30 eV. Within 1.5 eV of the Fermi level it is lowest (0.43) at −0.55 eV."]}, "run_times": {"this_property": ["Our DFT code, r²SCAN single point with density of states (12 atoms, 180 k-points, 1,280-point k-mesh for the density of states): 77 s on 16 vCPUs (AMD EPYC)."]}}